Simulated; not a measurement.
{"formula": "Ba2Zn4Al3Sn", "space_group": "P-4m2", "property": "plasma frequency and Fermi velocity", "method": {"name": "r²SCAN", "program": "The DFT code and BoltzTraP2 26.3.1", "known_error": "In our tests on 28 metals, its plasma frequencies missed the measured ones by 13% in the median and were mostly too high, most of all in the magnets Fe and FeSn, at 1.7 and 2.6 times the measured."}, "notes": ["BoltzTraP2 interpolated the bands from 594 irreducible k-points. The sums over the Fermi surface are at 300 K, without spin–orbit coupling. The plasma frequency is Drude's, unscreened. All electrons are taken to have one mean free path λ, which isn't calculated. Correlations that make electrons heavier are left out."], "structure": {"cell": {"a": 4.554, "c": 11.189}, "sites": [["Ba", "2g", 0, 0.5, 0.2435], ["Zn", "1a", 0, 0, 0], ["Zn", "1b", 0.5, 0.5, 0], ["Zn", "2g", 0, 0.5, 0.6419], ["Al", "1c", 0.5, 0.5, 0.5], ["Al", "2g", 0, 0.5, 0.8801], ["Sn", "1d", 0, 0, 0.5]], "relaxed_in": "r²SCAN", "starting_structure": "a calculated one from the Alexandria database"}, "values": {"plasma_frequency_eV": 4.7, "rms_fermi_velocity_1e5_m_per_s": 7.08, "resistivity_times_mean_free_path_1e-16_ohm_m2": 16.6, "lowest_plasma_frequency_eV": 3.51, "highest_plasma_frequency_eV": 5.19, "resistivity_times_mean_free_path_along_best_axis_1e-16_ohm_m2": 13.5, "resistivity_times_mean_free_path_along_worst_axis_1e-16_ohm_m2": 30.7}, "ground_state": {"method": "r²SCAN", "program": "dft", "energy_above_hull_meV_per_atom": 74, "magnetic_order": "none"}, "notes_on_the_results": {"notes": ["The plasma frequency is 5.19 eV in the ab plane and 3.51 along c, with a root mean square of 4.70. On their own k-mesh, these sums have 0.39 states per eV and atom at the Fermi level.", "The resistivity times λ is 13.5 × 10⁻¹⁶ Ω m² in the ab plane and 30.7 along c, with a harmonic mean of 16.6."]}, "run_times": {"this_property": ["r²SCAN single point with band energies (10 atoms, 196 k-points, bands at 40 k-points): 21 s on 4 vCPUs (Intel Xeon).", "r²SCAN single point with band energies, 6 runs (10 atoms, 196 k-points): from 9 s (bands at 98 k-points) to 23 s (bands at 594 k-points) on 16 vCPUs (AMD EPYC), summing to 98 s.", "BoltzTraP2, band interpolation and Boltzmann transport, 4 runs (10 atoms, 5 bands): from 4 s (40 irreducible k-points) to 9 s (594 irreducible k-points) on 4 vCPUs (AMD EPYC), summing to 24 s.", "Together these used 29 vCPU-minutes."]}}